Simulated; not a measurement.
{"formula": "Rb2HgO2", "space_group": "I4/mmm", "property": "band gap", "method": {"name": "HSE06, without phonons or spin–orbit coupling, but for the values that name the coupling", "program": "dft", "known_error": "In our tests on 150 semiconductors to which it gave 1 to 4 eV, HSE06 missed the measured gap by 0.3 eV on average, and was up to about 1 eV too narrow in ionic ones."}, "notes": ["HSE06's band edges were sought on its k-mesh, at points where the ground state's bands lie at or near their edges, and where its own levels pointed to a narrower gap. So a place that symmetry doesn't fix is usually taken from those bands, and is only rough.", "The change that spin–orbit coupling makes to the gap is from HSE06 made self-consistent with it.", "In our tests on 16 gaps under 4 eV, HSE06 with the coupling was 0.2 eV narrower than measured on average, and it can be 1 eV narrower in an ionic crystal.", "Coordinates of k are in the reciprocal axes of the conventional cell."], "values": {"band_gap_eV": 3.52, "gap_type": "indirect", "valence_top_at": "Γ", "conduction_bottom_at": "near k = (0.45, 0, 0)", "least_direct_gap_eV": 3.65, "least_direct_gap_at": "Γ", "band_gap_with_spin_orbit_eV": 3.45, "least_direct_gap_with_spin_orbit_eV": 3.63}, "structure": {"cell": {"a": 4.135, "c": 14.246}, "sites": [["Rb", "4e", 0, 0, 0.3328], ["Hg", "2a", 0, 0, 0], ["O", "4e", 0, 0, 0.1381]], "relaxed_in": "r²SCAN", "starting_structure": "a measured one from the Crystallography Open Database"}, "ground_state": {"method": "r²SCAN", "program": "dft", "energy_above_hull_meV_per_atom": 0, "band_gap_eV": 2.58, "band_gap_with_spin_orbit_eV": 2.5, "magnetic_order": "none"}, "run_times": {"this_property": ["HSE06 single point with band energies, 2 runs (5 atoms): 8 s (32 k-points, bands at 1 k-point) and 12 s (72 k-points, bands at 3 k-points) on 16 vCPUs (AMD EPYC).", "HSE06+SOC single point with band energies (5 atoms, 32 k-points, bands at 1 k-point): 26 s on 16 vCPUs (AMD EPYC).", "Together these used 12 vCPU-minutes."]}}